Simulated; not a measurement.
{"formula": "BaGa2Si2O8", "space_group": "C2/c", "property": "point defect", "of": {"defect": "interstitial O"}, "method": {"name": "HSE06 supercell at one k-point, with the atoms held where r²SCAN left them after a search in PBEsol, and corrected for its size", "program": "VASP 6.6.1, with our DFT code for the band gap and the permittivities, and pydefect 0.10.1 for the correction", "known_error": "This sort of defect wasn't checked systematically, but donors' levels deeper than 0.1 eV were 0.3 eV from measured ones on average, and anion vacancies' 0.5 eV."}, "notes": ["Charges from +2 to −2 were calculated, in a supercell of 104 atoms whose images lie 12.0 Å apart. There, at one mean-value k-point, away from Γ, VASP relaxed 18 defect structures with PBEsol, and then, with r²SCAN, the best at each charge that the defect held. A relaxation stops, often at its first step in the second functional, once it is predicted to gain under 4 meV more in the first or 8 meV in the second, and that gain is counted. One that runs out of steps may have up to 50 meV left. The size correction (after Kumagai and Oba) uses a static permittivity of 6.3 to 9.7 by axis.", "Each charge's spin was chosen at a k-point that splits degenerate levels, and in PBEsol unless another came close there, so a higher one may be the true one. Only its likeliest places were calculated, so a lower one may have been missed. Only the nearest neighbours are listed, so longer bonds may be left out.", "The remaining notes are on the crystal's structure and ground state.", "A real form can lie above another if it is made at high pressure or temperature. DFT can also misrank two forms, as r²SCAN puts rutile above anatase, and hcp Co above bcc.", "The gap in r²SCAN is typically 20 to 30% too narrow, by our tests."], "caution": "Some of these results are doubtful; see the notes after them.", "structure": {"cell": {"a": 13.497, "b": 13.243, "c": 8.75, "beta": 100.86}, "sites": [["Ba", "8f", 0.1861, 0.2499, 0.2157], ["Ga", "8f", 0.0762, 0.1239, 0.534], ["Ga", "8f", 0.1301, 0.434, 0.886], ["Si", "8f", 0.0766, 0.3621, 0.5204], ["Si", "8f", 0.1444, 0.0706, 0.9046], ["O", "8f", 0.0447, 0.3676, 0.9917], ["O", "8f", 0.0604, 0.1172, 0.9967], ["O", "8f", 0.1072, 0.2496, 0.4689], ["O", "8f", 0.1159, 0.4308, 0.3894], ["O", "8f", 0.1353, 0.051, 0.3984], ["O", "8f", 0.1376, 0.3838, 0.6951], ["O", "8f", 0.1425, 0.1187, 0.7341], ["O", "8f", 0.2499, 0.1159, 0.0043]], "relaxed_in": "r²SCAN", "starting_structure": "a measured one from the Crystallography Open Database"}, "values": {"host_band_gap_eV": 6.0, "stable_charges": [2, 1, 0, -1, -2], "transition_levels": [{"charges": "+2/+1", "above_valence_band_eV": 0.28, "below_conduction_band_eV": 5.72}, {"charges": "+1/0", "above_valence_band_eV": 1.46, "below_conduction_band_eV": 4.54}, {"charges": "0/-1", "above_valence_band_eV": 3.3, "below_conduction_band_eV": 2.7}, {"charges": "-1/-2", "above_valence_band_eV": 3.59, "below_conduction_band_eV": 2.41}]}, "ground_state": {"method": "r²SCAN", "program": "our DFT code", "energy_above_hull_meV_per_atom": 10, "magnetic_order": "none"}, "notes_on_the_results": {"notes": ["VASP then ran HSE06 on five of the defect's structures and on the perfect cell, with the atoms held. Those are the states that were stable in r²SCAN or might become so, and the hybrid hasn't tested any other charge. The valence-band top is the perfect cell's highest level, moved by r²SCAN's step from its k-point to the true top, and the gap of 6.0 eV is HSE06's by our DFT code.", "As the Fermi level rises through the gap, the defect's charge goes from +2 to +1, then 0, then −1, then −2. (+2/+1) lies 0.28 eV above the valence-band top and 5.72 eV below the conduction-band bottom. (+1/0) lies 1.46 eV above the valence-band top and 4.54 eV below the conduction-band bottom. (0/−1) lies 3.30 eV above the valence-band top and 2.70 eV below the conduction-band bottom. (−1/−2) lies 3.59 eV above the valence-band top and 2.41 eV below the conduction-band bottom.", "Counting from the valence-band top, the study from r²SCAN's energies, in the same gap, has (+2/+1) at 0.33 eV; (+1/0) at 1.39 eV; (0/−1) at 3.00 eV; (−1/−2) at 3.55 eV.", "At a charge of −2, it has 1 Si at 1.83 Å and 2 Ga at 1.91 to 2.01 Å, and one O atom has moved 1.0 Å away from it. At a charge of −1, with one unpaired electron and 92% of the atoms' spin on two O, it has 1 Si at 1.84 Å, 1 Ga at 1.94 Å and 1 O at 2.10 Å, and 2 O atoms have moved 0.5 to 0.7 Å away from it. At a charge of 0, it has 1 O at 1.54 Å. At a charge of +1, with one unpaired electron and 72% of the atoms' spin on one O, it has 1 O at 1.35 Å. At a charge of +2, it has 2 O at 1.40 to 1.51 Å, and one O atom has moved 1.0 Å off its site.", "At a charge of +2, HSE06 leaves a force of 1.2 eV/Å, net of any in the perfect cell, on an atom, so that state might gain up to some tenths of an eV by relaxing.", "That near the valence-band top, and at so high a charge, (+2/+1) may not lie in the gap at all, given the error of the correction for the cell's size.", "In the study in r²SCAN, the last hole at a charge of +2 is bound hardly more deeply, if at all, than one that traps itself in the perfect crystal, which gains 1.00 eV with its self-interaction avoided. So it may belong or pass to the host, and that charge may not be stable. HSE06 often makes so wide a gap too narrow, by a few tenths of an eV or, in the widest, by over 2 eV, so levels may lie further from one edge or both than is given, and one just inside the true gap may be missed.", "The remaining notes are on the crystal's structure and ground state.", "The crystal lies 10 meV per atom above another structure of this formula, one built by analogy with a form of BaAl₂Si₂O₈, in space group P2_1/c."]}, "run_times": {"this_property": ["Our DFT code, r²SCAN single point (52 atoms, 18 k-points): 15 s on 16 vCPUs (AMD EPYC).", "Our DFT code, HSE06 single point (52 atoms, 8 k-points): 4.4 min on 32 vCPUs (AMD EPYC).", "Our DFT code, r²SCAN single point with band energies (52 atoms, 30 k-points, bands at 4 k-points): 23 s on 16 vCPUs (AMD EPYC).", "Our DFT code, r²SCAN DFPT Γ-point phonons, permittivity and Born charges with their ground state (52 atoms, 18 k-points, further k-points of its own for the field's response): 5.2 min on 16 vCPUs (Intel Xeon).", "pydefect, finite-size charge corrections, 19 runs: 2 to 3 s each on 4 vCPUs, summing to 44 s.", "Its runs, timed or not, include those on the perfect crystal, and the semilocal search for the defect's structures."]}}